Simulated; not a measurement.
{"formula": "La2AgZn7", "space_group": "P-4m2", "property": "relaxed structure and formation energy", "method": {"name": "r²SCAN", "program": "dft", "known_error": "On alloys and other crystals with few anions or none in our tests, it missed measured formation enthalpies by 0.05 eV per atom and volumes by 1.5% on average. Its competing phases and elements may have used one too. Put on one zero, their energies agreed within 0.13 meV per atom in nine of ten, but about one magnetic run in fifty ended in another state."}, "notes": ["A learned potential took the relaxation's first steps, and DFT finished it. No distortion of lower symmetry was looked for, except any that an order of spins or orbitals brings, so the crystal may be unstable against one.", "The hull is built from a list of measured and predicted phases of these elements, in the same method. Most of those were relaxed by a learned potential and then loosely by DFT, which in a few left the potential's cell as it was.", "In our tests the cohesive energies of 22 transition metals missed by 0.4 eV per atom on average, and a compound carries its elements' errors in proportion.", "The states at the Fermi level are averaged over about 0.1 eV.", "A label such as Zn1 counts that element's sites, in the structure's order.", "The formation energy is relative to double hcp La, fcc Ag and hcp Zn.", "Our list of phases has no other structure of this formula, so none was compared."], "structure": {"cell": {"a": 4.417, "c": 10.118}, "sites": [["La", "2g", 0, 0.5, 0.2556], ["Ag", "1a", 0, 0, 0], ["Zn", "1b", 0.5, 0.5, 0], ["Zn", "1c", 0.5, 0.5, 0.5], ["Zn", "1d", 0, 0, 0.5], ["Zn", "2g", 0, 0.5, 0.6257], ["Zn", "2g", 0, 0.5, 0.8675]], "relaxed_in": "r²SCAN", "before_relaxation": {"source": "a calculated one from the Alexandria database", "space_group": "P-4m2", "cell": {"a": 4.385, "c": 10.547}, "sites": [["La", "2g", 0, 0.5, 0.258], ["Ag", "1a", 0, 0, 0], ["Zn", "1b", 0.5, 0.5, 0], ["Zn", "1c", 0.5, 0.5, 0.5], ["Zn", "1d", 0, 0, 0.5], ["Zn", "2g", 0, 0.5, 0.626], ["Zn", "2g", 0, 0.5, 0.8609]]}}, "values": {"formation_energy_eV_per_atom": -0.332, "energy_above_hull_meV_per_atom": 24, "cohesive_energy_eV_per_atom": 2.44, "band_gap_eV": 0.0, "states_at_fermi_level_per_eV_per_atom": 0.77, "unenhanced_sommerfeld_coefficient_mJ_per_K2_per_mol_of_atoms": 1.83, "density_g_per_cm3": 7.09, "volume_Å3_per_atom": 19.74, "magnetic_order": "none", "dimensions_of_bonding": 3, "is_polar": false, "nearest_neighbours_Å": {"Zn–Zn": 2.45, "Ag–Zn": 2.58, "La–Zn": 3.32}, "neighbours": {"La": "14 Zn at 3.32 to 3.40 Å and 2 Ag at 3.40 Å", "Ag": "8 Zn (4 at 2.58 and 4 at 3.12 Å) and 4 La at 3.40 Å [distorted cuboctahedron]", "Zn1": "4 Zn at 2.58 Å, 4 Ag at 3.12 Å and 4 La at 3.40 Å [distorted cuboctahedron]", "Zn2 and Zn3": "8 Zn (4 at 2.55 and 4 at 3.12 Å) and 4 La at 3.32 Å", "Zn4": "5 Zn (1 at 2.45 and 4 at 2.55 Å) and 4 La at 3.35 Å", "Zn5": "3 Zn (1 at 2.45 and 2 at 2.58 Å), 2 Ag at 2.58 Å and 4 La at 3.36 Å"}, "lowest_mixture_of_other_formulas": [{"formula": "LaZn4", "space_group": "Cmcm", "share_of_atoms": 0.855, "formation_energy_eV_per_atom": -0.372, "structure_is_from": "the Materials Project"}, {"formula": "La14Ag51", "space_group": "P-6", "share_of_atoms": 0.125, "formation_energy_eV_per_atom": -0.253, "structure_is_from": "the Materials Project"}, {"formula": "La2Ag2Zn15", "space_group": "R-3m", "share_of_atoms": 0.02, "formation_energy_eV_per_atom": -0.282, "structure_is_from": "Alexandria"}], "energy_above_that_mixture_meV_per_atom": 24}, "notes_on_the_results": {"notes": ["The relaxed crystal is itself among the listed phases, one from Alexandria.", "No lower state came from starting with parallel or opposed spins. The first, coarse run had moments, which died in the relaxation."]}, "run_times": {"relaxation_and_ground_state": ["The learned potential PET-MAD, first guess at the structure, which DFT may not use (10 atoms): 9 s on 4 vCPUs (Intel Xeon).", "r²SCAN single point, 8 runs (10 atoms): from 15 s (196 k-points, light settings) to 48 s (192 k-points, spin-polarised, light settings) on 4 vCPUs (AMD EPYC), summing to 4.0 min.", "r²SCAN single point, 4 runs (20 atoms, spin-polarised, light settings): from 25 s (98 k-points) to 44 s (96 k-points) on 16 vCPUs (AMD EPYC), summing to 2.0 min.", "r²SCAN relaxation, 3 runs (10 atoms, 6 steps): from 25 s (432 k-points) to 36 s (196 k-points, spin-polarised) on 16 vCPUs (AMD EPYC), summing to 93 s.", "r²SCAN single point with band energies (10 atoms, 256 k-points, bands at 115 k-points): 15 s on 16 vCPUs (AMD EPYC).", "Together these used 78 vCPU-minutes."]}}